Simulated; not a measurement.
{"formula": "Y2ScAu3", "space_group": "P4/mmm", "property": "orbital make-up of the electronic states", "method": {"name": "r²SCAN, with Löwdin's projections of the states", "program": "our DFT code", "known_error": "In our tests on 61 crystals, our DFT code and VASP agreed within 0.05 eV on a centre and 1 point on a share nine times in ten, but another choice of orbitals often changes a share by 10 to 60% of itself, and typically moves a centre by 0.1 eV, or by 0.3 for an early metal's d and 0.7 for a metal's p."}, "notes": ["Our DFT code projects the states on free atoms' orbitals, made orthogonal by Löwdin's method, and our own script averages over energy, so counts and shares are approximate.", "A shell's centre is the mean energy of the middle 80% of its filled states, over all its element's atoms, and its marks are the means around their 10% and 90% points. Its count includes its share of the bonds, so a formally empty shell has one too.", "Energies are from the Fermi level, and states are counted down to −12 eV, or −17 for Y 4d and Sc 3d. A shell may have gaps between its marks, so its centre is a mean and needn't be a level. Weight in a distant band can pull a mark far out, and the centre too.", "Densities of states are of both spins, and are converged to about 5%, except beside narrow peaks and in dips. Those at the Fermi level are averaged over about 0.1 eV, so beside a steep edge they take in its tail.", "The rest of the states lies in shells that aren't named, such as most elements' outer s, or in no orbital, as between the atoms. Most metals' empty p shells aren't projected on, so their neighbours' counts and shares take in part of that weight.", "The d shells of Y and Sc are wide enough to take in part of the neighbours' states, so their weight in the filled states and at the Fermi level can be too high.", "These states are calculated without spin–orbit coupling, which would split Au 5d."], "values": {"filled_shells": {"Y 4d": {"electrons_per_atom": 2.2, "centre_eV": -2.65, "lower_mark_eV": -5.8, "upper_mark_eV": -0.3}, "Sc 3d": {"electrons_per_atom": 1.8, "centre_eV": -2.4, "lower_mark_eV": -5.7, "upper_mark_eV": -0.3}, "Au 5d": {"electrons_per_atom": 9.6, "centre_eV": -5.11, "lower_mark_eV": -5.8, "upper_mark_eV": -4.1}}, "states_at_the_fermi_level_per_eV_per_atom": 0.56, "mean_states_per_eV_per_atom_in_ranges_from_the_fermi_level": {"−1.5 to 0 eV": 0.55, "−0.3 to 0 eV": 0.54, "0 to 0.3 eV": 0.63, "0 to 1.5 eV": 0.96}, "shares_at_the_fermi_level_percent": {"Y 4d": 40, "Sc 3d": 22, "Au 5d": 7, "the rest": 31}, "states_at_the_fermi_level_per_eV_per_atom_of_its_element": {"Y 4d": 0.67, "Sc 3d": 0.73, "Au 5d": 0.083}}, "structure": {"cell": {"a": 3.517, "c": 10.558}, "sites": [["Y", "2g", 0, 0, 0.3269], ["Sc", "1a", 0, 0, 0], ["Au", "1d", 0.5, 0.5, 0.5], ["Au", "2h", 0.5, 0.5, 0.1482]], "relaxed_in": "r²SCAN", "starting_structure": "a calculated one from the Alexandria database"}, "ground_state": {"method": "r²SCAN", "program": "our DFT code", "energy_above_hull_meV_per_atom": 38, "magnetic_order": "none"}, "notes_on_the_results": {"notes": ["Within 1.5 eV of the Fermi level the density of states, per eV and atom and averaged over about 0.1 eV, is highest (1.42) at +0.70 eV. It stays above half of that from +0.28 to +1.03 eV. Within 1.5 eV of the Fermi level it is lowest (0.37) at the lower end of that range."]}, "run_times": {"this_property": ["Our DFT code, r²SCAN single point with density of states (6 atoms, 400 k-points, 2,527-point k-mesh for the density of states): 31 s on 4 vCPUs (AMD EPYC)."]}}